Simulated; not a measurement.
{"formula": "Ca2CoWO6", "space_group": "C2/m", "property": "band gap and magnetic moments under pressure", "method": {"name": "r²SCAN+U (U = 2.3 eV on Co and 3 eV on W), from cells of slightly less and more volume with the shape and atoms relaxed, at 0 K", "program": "dft", "known_error": "In our tests of r²SCAN on nine mostly stiff crystals without moments, the gap's dE/d ln V was on average 1.0 eV from the measured one and its dE/dP 7 meV per GPa, though a soft crystal's error per GPa can be many times that, and those tests say nothing of a magnet's slopes."}, "notes": ["The slopes leave out spin–orbit coupling, which can change them.", "The remaining notes are on the crystal's structure and ground state.", "In our tests on oxides, the gap in r²SCAN with a U missed measured ones by 0.5 eV on average, and was about as often too wide as too narrow.", "r²SCAN+U can choose the wrong magnetic order, or give one to a crystal that really has none."], "values": {"gap_slope_with_pressure_meV_per_GPa": -21.8, "gap_slope_with_log_volume_eV": 3.31, "least_direct_gap_slope_with_log_volume_eV": 2.59, "log_moment_slope_with_log_volume": 0.01, "hydrostatic_bulk_modulus_GPa": 152}, "structure": {"cell": {"a": 9.502, "b": 5.498, "c": 5.501, "beta": 125.12}, "sites": [["Ca", "4i", 0.2505, 0, 0.7314], ["Co", "2a", 0, 0, 0], ["W", "2d", 0, 0.5, 0.5], ["O", "4i", 0.2641, 0, 0.1639], ["O", "8j", 0.0551, 0.2572, 0.3169]], "relaxed_in": "r²SCAN+U (U = 2.3 eV on Co and 3 eV on W)", "starting_structure": "a calculated one from the Alexandria database"}, "ground_state": {"method": "r²SCAN+U", "program": "dft", "energy_above_hull_meV_per_atom": 26, "band_gap_eV": 2.46, "band_gap_with_spin_orbit_eV": 2.43, "magnetic_order": "antiferromagnetic"}, "notes_on_the_results": {"notes": ["With 2% less and more volume (steps of 0.02 in ln V), and the shape and atoms relaxed, in the same magnetic order, the pressure changes by +3.18 and −2.89 GPa, which is a bulk modulus of 152 GPa. Each 1% of volume changes a by 0.35%, b by 0.36% and c by 0.20%, and the angles too.", "The r²SCAN+U gap changes by −66 meV when squeezed and by +66 meV when stretched, so dE/d ln V is 3.31 eV and dE/dP is −21.8 meV per GPa.", "The least direct gap changes by −51 meV when squeezed and by +52 meV when stretched, so its dE/d ln V is 2.59 eV and its dE/dP is −17.0 meV per GPa.", "The integral of the spin density's size, which is 0.30 μB per atom, changes by −0.03% when squeezed and by +0.02% when stretched, so d ln m/d ln V is 0.01.", "The remaining notes are on the crystal's structure and ground state.", "The crystal lies 26 meV per atom above another structure of this formula, a measured one (COD 7222332) in space group P2_1/c."]}, "run_times": {"this_property": ["r²SCAN+U relaxation in a fixed cell, 7 runs (20 atoms, 192 k-points, spin-polarised): from 39 s (3 steps) to 77 s (4 steps) on 16 vCPUs (Intel Xeon), summing to 6.7 min.", "r²SCAN+U single point with band energies, 3 runs (20 atoms, 192 k-points, bands at 61 k-points, spin-polarised): 25 to 52 s each on 16 vCPUs (Intel Xeon), summing to 2.0 min.", "Together these used 2.3 vCPU-hours."]}}